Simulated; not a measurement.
{"formula": "Ba2HOBr", "space_group": "Cmme", "property": "effective masses", "method": {"name": "r²SCAN+rVV10 without spin–orbit coupling or phonons, as the bare bands' conductivity masses, averaged over each edge's carriers at 300 K", "program": "The DFT code and BoltzTraP2 26.3.1", "known_error": "In our tests against HSE06 with spin–orbit coupling, r²SCAN's mean masses were 8% off for the electrons of 12 semiconductors and 13% off for the holes of nine, which were mostly too light."}, "notes": ["A carrier's mass is the harmonic mean over directions.", "The distance to the next band is the least at one k-point, among the states within 0.1 eV of the edge.", "Values are capped at 50 mₑ. A heavier mass is only rough, and the interpolation's noise can make it far too light.", "Coordinates of k are in the reciprocal axes of the conventional cell.", "The remaining notes are on the crystal's structure and ground state.", "The gap in r²SCAN+rVV10 is typically 20 to 30% too narrow, by our tests."], "values": {"electron_mass_mₑ": 0.78, "electron_masses_by_direction_mₑ": {"along b": 0.67, "along c": 0.82, "along a": 0.89}, "electron_density_of_states_mass_mₑ": 1.2, "effective_density_of_conduction_states_at_300_K_per_cm3": 3.3e+19, "conduction_bottom_at": "near k = (0, 1, 0.07)", "distance_to_the_next_conduction_band_eV": 0.0, "hole_mass_mₑ": 2.6, "hole_masses_by_direction_mₑ": {"along c": 1.6, "along a": 1.9, "along b": "over 50"}, "hole_density_of_states_mass_mₑ": 7.0, "effective_density_of_valence_states_at_300_K_per_cm3": 4.6e+20, "valence_top_at": "near k = (0.44, 0.18, 0.5)", "distance_to_the_next_valence_band_eV": 0.0}, "structure": {"cell": {"a": 6.175, "b": 13.718, "c": 6.072}, "sites": [["Ba", "8m", 0, 0.0977, 0.2257], ["O", "4a", 0.25, 0, 0], ["H", "4b", 0.25, 0, 0.5], ["Br", "4g", 0, 0.25, 0.7488]], "relaxed_in": "r²SCAN+rVV10", "starting_structure": "a calculated one, made by putting other elements into a structure from the Materials Project or the Crystallography Open Database and relaxing it with the learned potential PET-OMat"}, "ground_state": {"method": "r²SCAN+rVV10", "program": "dft", "energy_above_hull_meV_per_atom": 0, "magnetic_order": "none"}, "notes_on_the_results": {"notes": ["Holes, whose edge lies at a point near k = (0.44, 0.18, 0.5): 1.63 mₑ along c, 1.93 along a and 370 along b, with a harmonic mean of 2.65. Their density-of-states mass, with all bands and valleys, is 7.00 mₑ. At the edge's own wavevector, the next band lies 0.04 eV lower. Among the states within 0.1 eV of the edge, that vertical distance falls to zero."]}, "run_times": {"this_property": ["r²SCAN+rVV10 single point with band energies, 3 runs (10 atoms, 36 k-points): from 5 s (bands at 2 k-points) to 12 s (bands at 42 k-points) on 4 vCPUs (Intel Xeon), summing to 27 s.", "r²SCAN+rVV10 single point with band energies, 4 runs (10 atoms, 36 k-points): from 10 s (bands at 320 k-points) to 26 s (bands at 265 k-points) on 16 vCPUs (Intel Xeon), summing to 60 s.", "BoltzTraP2, band interpolation and Boltzmann transport (10 atoms, 5 bands, 554 irreducible k-points): 18 s on 4 vCPUs (AMD EPYC).", "Together these used 19 vCPU-minutes."]}}